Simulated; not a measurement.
{"formula": "TiPdGe", "space_group": "Pnma", "property": "surface energy and work function", "of": {"face": "(2 1 0)", "termination": "Ge, with Ti at 0.14 Å beneath it as cut"}, "method": {"name": "r²SCAN on a slab", "program": "dft", "known_error": "In our r²SCAN tests, work functions were 0.2 eV too low on average and up to 0.7 (37 faces of 16 crystals), and five elements' mean surface energies within 21% of measurement; compounds' are untested."}, "notes": ["The surface stress is rough: in our test on one face of a metal, it went from 0.8 to 1.9 N/m with the mesh and the thickness.", "The slab is bare and stoichiometric. A learned potential (PET-OMat) chose its cut and starting positions, from which r²SCAN relaxed it. A reconstruction may have been missed, and no other thickness was tried."], "caution": "The crystal's structure or ground state is in some doubt; see the notes after the results.", "values": {"surface_energy_J_per_m2": 1.55, "work_function_eV": 4.56, "tensile_surface_stress_averaged_over_directions_N_per_m": 1.9, "outer_atoms_move_out_from_slab_middle_A": {"Ge": 0.08}}, "structure": {"cell": {"a": 6.395, "b": 3.844, "c": 7.551}, "sites": [["Ti", "4c", 0.0346, 0.25, 0.1832], ["Pd", "4c", 0.1431, 0.25, 0.5616], ["Ge", "4c", 0.2429, 0.25, 0.876]], "relaxed_in": "r²SCAN", "starting_structure": "a calculated one from the Materials Project", "slab": {"atoms": 60, "thickness_A": 12.3, "surface_cell": {"a": 7.55, "b": 10.0, "gamma": 90.0}}}, "ground_state": {"method": "r²SCAN", "program": "dft", "energy_above_hull_meV_per_atom": 0, "magnetic_order": "none"}, "notes_on_the_results": {"notes": ["The cut breaks 15.9 Ti–Pd (2.95 to 3.11 Å), 10.6 Pd–Ge (2.49 to 2.60 Å), 10.6 Ti–Ge (2.65 to 2.80 Å), 7.9 Ti–Ti (3.35 to 3.40 Å) and 2.6 Pd–Pd (2.81 Å) bonds per nm², for the two new faces together.", "The remaining notes are on the crystal's structure and ground state.", "The ground state's bands, in r²SCAN, touch or overlap only slightly, and that functional can close a real gap."]}, "run_times": {"this_property": ["The learned potential PET-OMat, first guess at the structure, which DFT may not use (12 atoms): 14 s on 4 vCPUs (Intel Xeon).", "The learned potential PET-OMat, screening and relaxations of candidate slabs, 3 runs (at most 112 atoms): from 31 s (1 face) to 3.0 min (13 faces) on 16 vCPUs, summing to 4.3 min.", "r²SCAN relaxation in a fixed cell, 3 runs (cell with vacuum): from 31 s (24 atoms, 60 k-points, 5 steps) to 87 s (60 atoms, 20 k-points, 6 steps) on 16 vCPUs (AMD EPYC), summing to 2.5 min.", "r²SCAN single point, 6 runs: from 19 s (12 atoms, 1,215 k-points) to 2.2 min (60 atoms, 48 k-points, cell with vacuum) on 16 vCPUs (AMD EPYC), summing to 4.4 min.", "Together these used 3.0 vCPU-hours.", "These runs were for 3 cuts of its faces together."]}}